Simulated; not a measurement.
{"formula": "C15H16N2O2", "space_group": "P2_1", "property": "electric field gradients and quadrupole couplings", "method": {"name": "r²SCAN+rVV10", "program": "dft", "known_error": "In our tests on 74 crystals, 83 quadrupole couplings of various elements lay typically 10% from the measured ones, and within 25% four times in five, though small ones can be far off."}, "notes": ["The gradients are for atoms at rest. Vzz is the tensor's principal value of largest size. A coupling is the size of eQVzz/h, for the isotope's tabulated quadrupole moment Q (Stone, IAEA, INDC(NDS)-0833, 2021). A site's number counts its element's sites in the structure's order.", "Our tests had no ²H, and no ¹⁴N in a molecule. Where water or a CH₃, NH₃ or NH₄ group turns, a measured coupling is an average, and can be far smaller.", "The remaining notes are on the crystal's structure and ground state.", "In a crystal of molecules, the gap in r²SCAN+rVV10 was typically 35 to 45% narrower than by G₀W₀ in our tests."], "caution": "Some of these results are doubtful; see the notes after them.", "values": {"sites": {"C1": {"Vzz_1e21_V_per_m2": 3.66, "asymmetry": 0.14}, "C2": {"Vzz_1e21_V_per_m2": 1.67, "asymmetry": 0.55}, "C3": {"Vzz_1e21_V_per_m2": 2.96, "asymmetry": 0.2}, "C4": {"Vzz_1e21_V_per_m2": 3.56, "asymmetry": 0.05}, "C5": {"Vzz_1e21_V_per_m2": 2.23, "asymmetry": 0.1}, "C6": {"Vzz_1e21_V_per_m2": 2.06, "asymmetry": 0.96}, "C7": {"Vzz_1e21_V_per_m2": 2.31, "asymmetry": 0.35}, "C8": {"Vzz_1e21_V_per_m2": 5.0, "asymmetry": 0.19}, "C9": {"Vzz_1e21_V_per_m2": 1.99, "asymmetry": 0.19}, "C10": {"Vzz_1e21_V_per_m2": 3.06, "asymmetry": 0.6}, "C11": {"Vzz_1e21_V_per_m2": 4.48, "asymmetry": 0.07}, "C12": {"Vzz_1e21_V_per_m2": -3.78, "asymmetry": 0.09}, "C13": {"Vzz_1e21_V_per_m2": 2.74, "asymmetry": 0.6}, "C14": {"Vzz_1e21_V_per_m2": 1.83, "asymmetry": 0.32}, "C15": {"Vzz_1e21_V_per_m2": 3.46, "asymmetry": 0.13}, "H1": {"Vzz_1e21_V_per_m2": 2.73, "asymmetry": 0.06, "isotope": "2H", "quadrupole_coupling_size_MHz": 0.189, "highest_NQR_line_MHz": 0.145}, "H2": {"Vzz_1e21_V_per_m2": 2.85, "asymmetry": 0.03, "isotope": "2H", "quadrupole_coupling_size_MHz": 0.197, "highest_NQR_line_MHz": 0.149}, "H3": {"Vzz_1e21_V_per_m2": 2.64, "asymmetry": 0.06, "isotope": "2H", "quadrupole_coupling_size_MHz": 0.183, "highest_NQR_line_MHz": 0.14}, "H4": {"Vzz_1e21_V_per_m2": 2.97, "asymmetry": 0.08, "isotope": "2H", "quadrupole_coupling_size_MHz": 0.205, "highest_NQR_line_MHz": 0.158}, "H5": {"Vzz_1e21_V_per_m2": 2.88, "asymmetry": 0.03, "isotope": "2H", "quadrupole_coupling_size_MHz": 0.199, "highest_NQR_line_MHz": 0.151}, "H6": {"Vzz_1e21_V_per_m2": 2.75, "asymmetry": 0.09, "isotope": "2H", "quadrupole_coupling_size_MHz": 0.19, "highest_NQR_line_MHz": 0.147}, "H7": {"Vzz_1e21_V_per_m2": 2.89, "asymmetry": 0.05, "isotope": "2H", "quadrupole_coupling_size_MHz": 0.2, "highest_NQR_line_MHz": 0.152}, "H8": {"Vzz_1e21_V_per_m2": 2.93, "asymmetry": 0.07, "isotope": "2H", "quadrupole_coupling_size_MHz": 0.202, "highest_NQR_line_MHz": 0.155}, "H9": {"Vzz_1e21_V_per_m2": 2.6, "asymmetry": 0.06, "isotope": "2H", "quadrupole_coupling_size_MHz": 0.18, "highest_NQR_line_MHz": 0.138}, "H10": {"Vzz_1e21_V_per_m2": 2.94, "asymmetry": 0.09, "isotope": "2H", "quadrupole_coupling_size_MHz": 0.203, "highest_NQR_line_MHz": 0.157}, "H11": {"Vzz_1e21_V_per_m2": 2.66, "asymmetry": 0.08, "isotope": "2H", "quadrupole_coupling_size_MHz": 0.184, "highest_NQR_line_MHz": 0.141}, "H12": {"Vzz_1e21_V_per_m2": 2.82, "asymmetry": 0.06, "isotope": "2H", "quadrupole_coupling_size_MHz": 0.195, "highest_NQR_line_MHz": 0.149}, "H13": {"Vzz_1e21_V_per_m2": 2.44, "asymmetry": 0.05, "isotope": "2H", "quadrupole_coupling_size_MHz": 0.168, "highest_NQR_line_MHz": 0.128}, "H14": {"Vzz_1e21_V_per_m2": 2.62, "asymmetry": 0.05, "isotope": "2H", "quadrupole_coupling_size_MHz": 0.181, "highest_NQR_line_MHz": 0.138}, "H15": {"Vzz_1e21_V_per_m2": 2.74, "asymmetry": 0.06, "isotope": "2H", "quadrupole_coupling_size_MHz": 0.19, "highest_NQR_line_MHz": 0.145}, "H16": {"Vzz_1e21_V_per_m2": 2.8, "asymmetry": 0.07, "isotope": "2H", "quadrupole_coupling_size_MHz": 0.193, "highest_NQR_line_MHz": 0.148}, "O1": {"Vzz_1e21_V_per_m2": -17.4, "asymmetry": 0.27, "isotope": "17O", "quadrupole_coupling_size_MHz": 10.8, "highest_NQR_line_MHz": 3.18}, "O2": {"Vzz_1e21_V_per_m2": 16.6, "asymmetry": 0.64, "isotope": "17O", "quadrupole_coupling_size_MHz": 10.3, "highest_NQR_line_MHz": 2.9}, "N1": {"Vzz_1e21_V_per_m2": -10.8, "asymmetry": 0.05, "Vzz_axis": "at 86° to its shortest bond (to C)", "isotope": "14N", "quadrupole_coupling_size_MHz": 5.32, "highest_NQR_line_MHz": 4.06}, "N2": {"Vzz_1e21_V_per_m2": -8.63, "asymmetry": 0.04, "Vzz_axis": "at 57° to its shortest bond (to C)", "isotope": "14N", "quadrupole_coupling_size_MHz": 4.27, "highest_NQR_line_MHz": 3.24}}}, "structure": {"cell": {"a": 6.064, "b": 9.021, "c": 11.177, "beta": 96.98}, "sites": [["C", "2a", 0.003, 0, 0.2922], ["C", "2a", 0.0087, 0.107, 0.2043], ["C", "2a", 0.033, 0.3181, 0.0173], ["C", "2a", 0.1804, 0.4006, 0.3912], ["C", "2a", 0.1872, 0.9092, 0.3231], ["C", "2a", 0.2032, 0.1207, 0.1471], ["C", "2a", 0.2076, 0.4998, 0.3005], ["C", "2a", 0.3213, 0.1871, 0.5209], ["C", "2a", 0.3461, 0.2955, 0.4272], ["C", "2a", 0.3691, 0.93, 0.2611], ["C", "2a", 0.3827, 0.1071, 0.8958], ["C", "2a", 0.4025, 0.4966, 0.2444], ["C", "2a", 0.4114, 0.2245, 0.9938], ["C", "2a", 0.4283, 0.8955, 0.7183], ["C", "2a", 0.4595, 0.795, 0.6283], ["H", "2a", -0.0229, 0.3805, 0.092], ["H", "2a", 0.0309, 0.4038, 0.4354], ["H", "2a", 0.1072, 0.7546, 0.0278], ["H", "2a", 0.135, 0.676, 0.821], ["H", "2a", 0.1452, 0.4861, 0.6636], ["H", "2a", 0.085, 0.3976, 0.9531], ["H", "2a", 0.0833, 0.5834, 0.2738], ["H", "2a", 0.1851, 0.8233, 0.3904], ["H", "2a", 0.2481, 0.1362, 0.8252], ["H", "2a", 0.274, 0.8959, 0.7575], ["H", "2a", 0.3464, 1.0009, 0.9362], ["H", "2a", 0.3301, 0.7147, 0.5996], ["H", "2a", 0.4592, 0.106, 0.5363], ["H", "2a", 0.4298, 0.3341, 0.9547], ["H", "2a", 0.4402, 0.6988, 0.9444], ["H", "2a", 0.5151, 0.86, 0.28], ["O", "2a", 0.1661, 0.1818, 0.5812], ["O", "2a", 0.4134, 0.5969, 0.1559], ["N", "2a", 0.2208, 0.2255, 0.0603], ["N", "2a", 0.3795, 0.0311, 0.1748]], "relaxed_in": "r²SCAN+rVV10", "starting_structure": "a measured one from the Crystallography Open Database"}, "ground_state": {"method": "r²SCAN+rVV10", "program": "dft", "energy_above_hull_meV_per_atom": 203, "magnetic_order": "none"}, "notes_on_the_results": {"notes": ["By Löwdin's projections, N1's p orbital along the axis of Vzz holds 1.64 electrons, and the two across it 1.16 each on average; N2's p orbital along the axis of Vzz holds 1.61 electrons, and the two across it 1.18 each on average. These counts move charge from anions to cations, so they compare only between sites with like neighbours, and to about 0.03 electron. In our tests such counts followed large changes of a gradient, but not always those of about 10%.", "Where the asymmetry is near 1, Vzz's sign and axis say little.", "The remaining notes are on the crystal's structure and ground state.", "The crystal's relaxation moved far from the starting structure.", "Its volume ends 10% smaller than in the measured structure from which it began. The calculation leaves out thermal and zero-point expansion."]}, "run_times": {"this_property": ["r²SCAN+rVV10 single point with electric field gradients (70 atoms, 72 k-points): 49 s on 16 vCPUs (Intel Xeon).", "r²SCAN+rVV10 single point (70 atoms, 72 k-points): 39 s on 16 vCPUs (AMD EPYC).", "Together these used 23 vCPU-minutes."]}}